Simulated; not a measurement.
{"formula": "ScRuSb2", "space_group": "P4/nmm", "property": "plasma frequency and Fermi velocity", "method": {"name": "r²SCAN", "program": "The DFT code and BoltzTraP2 26.3.1", "known_error": "In our tests on 28 metals, its plasma frequencies missed the measured ones by 13% in the median and were mostly too high, most of all in the magnets Fe and FeSn, at 1.7 and 2.6 times the measured."}, "notes": ["BoltzTraP2 interpolated the bands from 1903 irreducible k-points. The sums over the Fermi surface are at 300 K, without spin–orbit coupling. The plasma frequency is Drude's, unscreened. All electrons are taken to have one mean free path λ, which isn't calculated. Correlations that make electrons heavier are left out."], "structure": {"origin_choice": 2, "cell": {"a": 4.324, "c": 9.025}, "sites": [["Sc", "2c", 0.25, 0.25, 0.2369], ["Ru", "2a", 0.75, 0.25, 0], ["Sb", "2b", 0.75, 0.25, 0.5], ["Sb", "2c", 0.25, 0.25, 0.8378]], "relaxed_in": "r²SCAN", "starting_structure": "a calculated one from the Alexandria database"}, "values": {"plasma_frequency_eV": 4.92, "rms_fermi_velocity_1e5_m_per_s": 7.46, "resistivity_times_mean_free_path_1e-16_ohm_m2": 16.6, "lowest_plasma_frequency_eV": 3.08, "highest_plasma_frequency_eV": 5.62, "resistivity_times_mean_free_path_along_best_axis_1e-16_ohm_m2": 13.4, "resistivity_times_mean_free_path_along_worst_axis_1e-16_ohm_m2": 31.7}, "ground_state": {"method": "r²SCAN", "program": "dft", "energy_above_hull_meV_per_atom": 122, "magnetic_order": "none"}, "notes_on_the_results": {"notes": ["The plasma frequency is 5.62 eV in the ab plane and 3.08 along c, with a root mean square of 4.92. On their own k-mesh, these sums have 0.35 states per eV and atom at the Fermi level.", "The resistivity times λ is 13.4 × 10⁻¹⁶ Ω m² in the ab plane and 31.7 along c, with a harmonic mean of 16.6."]}, "run_times": {"this_property": ["r²SCAN single point with band energies, 2 runs (8 atoms, 294 k-points): 31 s (bands at 56 k-points) and 37 s (bands at 126 k-points) on 4 vCPUs (Intel Xeon).", "r²SCAN single point with band energies, 8 runs (8 atoms, 294 k-points): from 9 s to 35 s (both of those: bands at 320 k-points) on 16 vCPUs, summing to 2.1 min.", "BoltzTraP2, band interpolation and Boltzmann transport, 5 runs (8 atoms): from 6 s (9 bands, 56 irreducible k-points) to 50 s (9 bands, 1,903 irreducible k-points) on 4 vCPUs (AMD EPYC), summing to 1.8 min.", "Together these used 45 vCPU-minutes."]}}